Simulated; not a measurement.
{"formula": "ZrO2", "space_group": "Pca2_1", "property": "infrared spectrum", "method": {"name": "r²SCAN, from the harmonic vibrations at Γ and the Born charges", "program": "dft", "known_error": "In our tests of r²SCAN on 200 measured infrared and Raman lines of 41 crystals, half of the frequencies were within 1.6% and nine in ten within 7%, soft ones worst, but no intensity was compared with a measurement."}, "notes": ["By symmetry, the optical modes are 9A2, seen in Raman spectra alone; and 8A1 + 8B1 + 8B2, seen in both Raman and infrared spectra.", "The lines are at their harmonic, transverse frequencies. Stability away from Γ wasn't calculated. Only some are described one by one, mostly the strongest. Intensities are areas, averaged over directions and for a mole of the formula as it's written. A relative one has the largest as 100. Brackets give the direction of the field that is absorbed. Only the main shares of the kinetic energy are given. A line with no motion named may still stretch bonds.", "The remaining notes are on the crystal's structure and ground state.", "The gap in r²SCAN is typically 20 to 30% too narrow, by our tests."], "caution": "Some of these results are doubtful; see the notes after them.", "values": {"infrared_active_lines": 24, "strongest_line_cm-1": 390, "its_intensity_km_per_mol": 621, "total_intensity_km_per_mol": 3794, "highest_polar_longitudinal_frequency_cm-1": 792, "lines": [{"frequency_cm-1": 121, "symmetry": "A1 (∥ c)", "relative_intensity": 14, "raman_active": true, "kinetic_energy": "O 77%, Zr 23%"}, {"frequency_cm-1": 229, "symmetry": "B2 (∥ b)", "relative_intensity": 56, "raman_active": true, "kinetic_energy": "O 65%, Zr 35%"}, {"frequency_cm-1": 252, "symmetry": "B1 (∥ a)", "relative_intensity": 43, "raman_active": true, "kinetic_energy": "O 82%, Zr 18%"}, {"frequency_cm-1": 317, "symmetry": "A1 (∥ c)", "relative_intensity": 91, "raman_active": true, "kinetic_energy": "O 79%, Zr 21%", "motion": "stretches Zr–O"}, {"frequency_cm-1": 331, "symmetry": "B2 (∥ b)", "relative_intensity": 21, "raman_active": true, "kinetic_energy": "Zr 67%, O 33%"}, {"frequency_cm-1": 341, "symmetry": "B1 (∥ a)", "relative_intensity": 53, "raman_active": true, "kinetic_energy": "Zr 50%, O 50%"}, {"frequency_cm-1": 389, "symmetry": "B1 (∥ a)", "relative_intensity": 71, "raman_active": true, "kinetic_energy": "O 61%, Zr 39%"}, {"frequency_cm-1": 390, "symmetry": "B2 (∥ b)", "relative_intensity": 100, "raman_active": true, "kinetic_energy": "O 78%, Zr 22%", "motion": "stretches Zr–O"}, {"frequency_cm-1": 445, "symmetry": "A1 (∥ c)", "relative_intensity": 60, "raman_active": true, "kinetic_energy": "O 90%", "motion": "stretches Zr–O"}, {"frequency_cm-1": 724, "symmetry": "B2 (∥ b)", "relative_intensity": 14, "raman_active": true, "kinetic_energy": "O 99%", "motion": "stretches Zr–O"}], "all_absorbing_lines_cm-1": [121, 167, 186, 187, 229, 252, 286, 291, 302, 317, 331, 341, 353, 375, 389, 390, 445, 463, 510, 536, 565, 612, 680, 724], "their_relative_intensities": [14, 0, 8, 15, 56, 43, 0, 17, 5, 91, 21, 53, 0, 11, 71, 100, 60, 5, 18, 0, 3, 5, 1, 14]}, "measured": ["Measured on ZrO2 (fluorite, Fm-3m): zone-centre LO phonon 680 cm⁻¹."], "structure": {"cell": {"a": 5.287, "b": 5.073, "c": 5.098}, "sites": [["Zr", "4a", 0.0306, 0.2335, 0], ["O", "4a", 0.1341, 0.4322, 0.3584], ["O", "4a", 0.2294, 0.9636, 0.7512]], "relaxed_in": "r²SCAN", "starting_structure": "a calculated one from the Materials Project"}, "ground_state": {"method": "r²SCAN", "program": "dft", "energy_above_hull_meV_per_atom": 17, "magnetic_order": "none"}, "notes_on_the_results": {"notes": ["The second strongest line, at 317 cm⁻¹, is 91% as strong as the strongest, so a small error could make them change places.", "The Born charges, as means over directions and each element's atoms, are 5.38 for Zr and −2.69 for O.", "The remaining notes are on the crystal's structure and ground state.", "The crystal lies 17 meV per atom above another structure of this formula, a measured one (COD 2300296) in space group P2_1/c."]}, "run_times": {"this_property": ["r²SCAN DFPT Γ-point phonons, permittivity and Born charges with their ground state (12 atoms, 72 k-points, 288-point k-mesh for the field's response in a reduced basis): 1.7 min on 16 vCPUs (AMD EPYC)."]}}